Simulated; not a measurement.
{"formula": "InAsS3", "space_group": "Pnma", "property": "point defect", "of": {"defect": "F on S's site", "site": ["S", "4c", 0.0011, 0.25, 0.8794]}, "method": {"name": "HSE06 supercell at one k-point, with the atoms held where r²SCAN+rVV10 left them after a search in PBEsol, and corrected for its size", "program": "VASP 6.6.1, with our DFT code for the band gap and the permittivities, and pydefect 0.10.1 for the correction"}, "notes": ["Charges from +1 to −1 were calculated, in a supercell of 60 atoms whose images lie 9.5 Å apart. There, at one mean-value k-point, away from Γ, VASP relaxed 13 defect structures with PBEsol, and then, with r²SCAN+rVV10, the best at each charge that the defect held. A relaxation stops, often at its first step in the second functional, once it is predicted to gain under 4 meV more in the first or 8 meV in the second, and that gain is counted. One that runs out of steps may have up to 50 meV left. The size correction (after Kumagai and Oba) uses a static permittivity of 12 to 30 by axis. Of three sites it is on the one that is lowest at a charge of +1, by 0.66 and 0.78 eV in PBEsol. Its other charges were started only there, and on another site its levels may differ.", "Only the nearest neighbours are listed, so longer bonds may be left out.", "The remaining notes are on the crystal's structure and ground state.", "The gap in r²SCAN+rVV10 is typically 20 to 30% too narrow, by our tests."], "caution": "Some of these results are doubtful; see the notes after them.", "structure": {"cell": {"a": 9.501, "b": 3.68, "c": 13.216}, "sites": [["In", "4c", 0.1467, 0.25, 0.0414], ["As", "4c", 0.0479, 0.25, 0.634], ["S", "4c", 0.0011, 0.25, 0.8794], ["S", "4c", 0.1583, 0.25, 0.4807], ["S", "4c", 0.3162, 0.25, 0.2001]], "relaxed_in": "r²SCAN+rVV10", "starting_structure": "a guess, made by putting other elements into another crystal's structure, and relaxing or resizing it with learned potentials"}, "values": {"host_band_gap_eV": 1.66, "stable_charges": [1, 0], "further_charges_may_be_stable": true, "transition_levels": [{"charges": "+1/0", "above_valence_band_eV": null, "below_conduction_band_eV": null}]}, "ground_state": {"method": "r²SCAN+rVV10", "program": "our DFT code", "energy_above_hull_meV_per_atom": 43, "magnetic_order": "none"}, "notes_on_the_results": {"notes": ["VASP then ran HSE06 on two of the defect's structures and on the perfect cell, with the atoms held. Those are the states that were stable in r²SCAN or might become so, and the hybrid hasn't tested any other charge. The valence-band top is the perfect cell's highest level, moved by r²SCAN's step from its k-point to the true top, and the gap of 1.7 eV is HSE06's by our DFT code.", "A carrier is widely spread in the hybrid. In so small a cell its exchange with itself and the size correction then make its level too deep, so that isn't settled.", "As the Fermi level rises through the gap, the defect's charge goes from +1 to 0. (+1/0) isn't settled, and came out 1.58 eV above the valence-band top and 0.08 eV below the conduction-band bottom. No negative state was found to be stable in the gap (but no starting structure put a second electron into the first one's distortion).", "Counting from the valence-band top, the study from r²SCAN+rVV10's energies, in the same gap, has (+1/0) at 1.46 eV. That study's energy at a charge of 0 isn't plain r²SCAN's, whose self-interaction tends to spread a carrier. The trapped electron's energy is taken from its orbital, as calculated in the same structure without that carrier. Not all of that study's levels are settled.", "At a charge of +1, it has 3 In at 2.30 to 2.36 Å, where S had 3 In at 2.54 Å, and lies 0.6 Å off the site. At a charge of 0, with one unpaired electron and 53% of the atoms' spin on two As, it has 3 In at 2.33 Å, where S had 3 In at 2.54 Å, and lies 0.6 Å off the site.", "At a charge of 0 a carrier has a wide orbital, which in so small a cell gains up to 0.09 eV too much by exchange with itself, so it may be bound that much less.", "At a charge of −1 the extra electrons spread widely from each of the search's usual starting structures that settled in PBEsol, whose conduction band lies too low. So four distorted starting structures were relaxed again at a k-point where that band lies 0.59 eV higher. The lowest structure that kept those electrons localised was relaxed in r²SCAN+rVV10 at the usual k-point, but gave no such state there. A DX centre isn't ruled out.", "The remaining notes are on the crystal's structure and ground state.", "An estimate puts this formula's other structure higher. It rests on a stored DFT result in our DFT code's r²SCAN, shifted by a fit to the scale of our DFT code's r²SCAN+rVV10. Only the shift depends on a structure that a learned potential relaxed."], "on_the_method": {"known_error": "Twenty donors' levels were 0.13 eV from measured ones on average, but the eight deeper than 0.1 eV were 0.3 off and the worst 1.2."}}, "run_times": {"this_property": ["Our DFT code, r²SCAN single point, 2 runs (20 atoms): 17 s (20 k-points) and 25 s (84 k-points) on 4 vCPUs (AMD EPYC).", "Our DFT code, r²SCAN single point with band energies (20 atoms, 20 k-points, bands at 68 k-points): 10 s on 16 vCPUs (AMD EPYC).", "Our DFT code, r²SCAN single point with band energies, 3 runs (20 atoms, 20 k-points): from 14 s (bands at 7 k-points) to 28 s (bands at 18 k-points) on 4 vCPUs (AMD EPYC), summing to 58 s.", "Our DFT code, HSE06 single point with band energies (20 atoms, 32 k-points, bands at 3 k-points): 3.2 min on 32 vCPUs (Intel Xeon).", "Our DFT code, r²SCAN single point with band energies (20 atoms, 48 k-points, bands at 4 k-points): 23 s on 4 vCPUs (Intel Xeon).", "Our DFT code, r²SCAN DFPT Γ-point phonons, permittivity and Born charges with their ground state (20 atoms, 60 k-points, further k-points of its own for the field's response): 4.6 min on 16 vCPUs (Intel Xeon).", "pydefect, finite-size charge corrections, 19 runs: 2 to 3 s each on 4 vCPUs, summing to 47 s.", "Its runs, timed or not, include those on the perfect crystal, and the semilocal search for the defect's structures."]}}